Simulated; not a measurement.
{"reaction": "SeF2 + H2O → SeF(OH) + HF", "what": "Exchange of F in selenium difluoride with H2O, in the gas", "ligands": {"OH": "hydroxo"}, "about": "Each species is calculated as one uncharged molecule in vacuum, in its lowest form found, whatever its form in a real solid, liquid or vapour. Molecules are chosen to fill series, and some have never been made.", "series": ["Exchange of F in MF2 with H2O, in the gas", "Exchange of X in SeX2 with H2O, in the gas"], "method": {"program": "The DFT code, in Gaussian basis sets, with all electrons and scalar relativity (X2C).", "structures": "Shapes, conformers and spins were searched with the learned potential OrbMol-v2. The lowest few of each spin were then relaxed in PBE0-D3(BJ), which also gave the harmonic vibrations. That used x2c-TZVPPall on C and H, and the energies' basis on other atoms.", "energies": "Single points on those structures, each with a search for lower electronic states, in x2c-TZVPPall (quadruple zeta from K on) with added diffuse functions, and with no counterpoise correction. Open shells are unrestricted, and so is a singlet where that lowers it. Each species has the spin that is lowest in ωB97M-V, which is the main method. ωB97M(2) is a double hybrid.", "CCSD(T)": "On restricted Hartree–Fock orbitals, in x2c-TZVPPall, plus MP2's change on going to x2c-QZVPPall with added diffuse functions. Hf to Hg instead have cc-pwCVTZ-PP and cc-pwCVQZ-PP, with core potentials. The valence is correlated, with any shells just under it, and the rest is frozen. It isn't extrapolated to a complete basis.", "thermal_terms": "An ideal gas at 1 bar, of rigid rotors with PBE0-D3(BJ)'s unscaled harmonic vibrations. The entropy of modes under about 100 cm⁻¹ is damped by Grimme's formula. Only one conformer counts, so entropies and free energies of floppy molecules are rough. All the methods share these terms, and the spin–orbit shift.", "charges_and_bond_orders": "Intrinsic charges and spin populations come from the DFT code's own form of intrinsic atomic orbitals, and bond orders are Wiberg–Mayer indices in similar orbitals.", "spin_orbit_coupling": "Only degenerate radicals' first-order lowering is counted, from their PBE0 orbitals, or for a free atom from the DFT code's built-in PBE atom."}, "check_against_measurements": "This reaction counts as unchecked, as the check had too few cases like it. On 30 measured exchange enthalpies (nearly all the mean, per ligand, of replacing all of a centre's halides, methyls or hydrides with HF or water), ωB97M-V is off by a mean of 5 kJ/mol (11%), and passes the marks that were set beforehand.", "check_of_the_search": "Of 139 random reactions that were searched again, with 2.5 times the effort and other random starts, 0 of 263 species and 2 of 32 saddles came out over 4 kJ/mol lower. The largest fall in a barrier was 41 kJ/mol (13%). The reaction enthalpies moved by a mean of 0.1 kJ/mol (0.04%). That leaves out 1 whose repeat hadn't ended.", "products_less_reactants": {"enthalpy_at_298_K_kJ_per_mol": {"ωB97M-V": -14.7, "PBE0-D3(BJ)": -19.3, "r²SCAN-D4": -17.2, "ωB97M(2)": -17.8, "CCSD(T)": -22.6}, "agreement": "The 5 values agree on its sign. They span 8 kJ/mol, or 53% of ωB97M-V's.", "its_parts_kJ_per_mol": {"ωB97M-V electronic energy": -14.9, "spin–orbit shift": 0.0, "PBE0-D3(BJ) zero-point energy": 0.8, "heating to 298 K": -0.6}, "PBE0-D3(BJ)_entropy_at_298_K_J_per_mol_K": -1, "ωB97M-V_Gibbs_energy_at_1_bar_kJ_per_mol": {"298 K": -15, "500 K": -15, "700 K": -15}, "D3(BJ)_dispersion's_part_of_PBE0's_value_kJ_per_mol": -1.0}, "barrier": {"path": "One step, in the reactant's spin, in which one molecule of the co-reactant binds to the centre, and passes a hydrogen to the leaving ligand's donor atom. No other mechanism was searched, and one may be faster. Any complex of the two reactants isn't calculated here. Where a Lewis acid meets a base such as NH3 or H2O, the barrier from their complex can be higher by 100 kJ/mol or more.", "search": "It's the lowest found in 16 tries with the learned potential OrbMol-v2, refined in PBE0-D3(BJ). It was followed downhill to both sides in PBE0-D3(BJ) too.", "check_against_measurements": "This kind of step is unchecked, as the check had no such case. A check on 9 measured activation energies (of β-hydride elimination from alkyls of B, Al and Ga, and of the decay of SiH4, Si2H6 and GeH4) missed its marks, as only 5 gave a saddle in PBE0. With ωB97M-V added for such saddles, 9 of the same cases give one, and ωB97M-V is off by a mean of 10 kJ/mol (6.3%), and most on Si2H6, whose saddle lies under its products. Its changes between like molecules are 83% off, and too few are clear for a verdict.", "from_the_separate_reactants_to_the_saddle_without_tunnelling": {"enthalpy_at_298_K_kJ_per_mol": {"ωB97M-V": 106.4, "PBE0-D3(BJ)": 95.9, "r²SCAN-D4": 82.1, "ωB97M(2)": 109.6, "CCSD(T)": 111.8}, "agreement": "The 5 values agree on its sign. They span 30 kJ/mol, or 28% of ωB97M-V's.", "its_parts_kJ_per_mol": {"ωB97M-V electronic energy": 110.5, "spin–orbit shift": 0.0, "PBE0-D3(BJ) zero-point energy": 2.2, "heating to 298 K": -6.4}, "PBE0-D3(BJ)_entropy_at_298_K_J_per_mol_K": -147, "ωB97M-V_Gibbs_energy_at_1_bar_kJ_per_mol": {"298 K": 150, "500 K": 180, "700 K": 210}, "D3(BJ)_dispersion's_part_of_PBE0's_value_kJ_per_mol": -4.1}, "saddle_in_PBE0-D3(BJ)": {"imaginary_wavenumber_cm⁻¹": 532, "breaking": [{"bond": "O–H", "length_Å": 1.306, "order": 0.34}, {"bond": "Se–F", "length_Å": 2.164, "order": 0.29}], "forming": [{"bond": "F–H", "length_Å": 1.058, "order": 0.45}, {"bond": "Se–O", "length_Å": 1.994, "order": 0.63}], "moving_hydrogen's_intrinsic_charge_e": 0.44, "centre's_intrinsic_charge_e": 0.85, "atoms_Å": "Se 0.000 0.000 0.000; F -1.603 -0.744 0.093; F -1.233 1.589 0.798; O 0.911 1.761 0.207; H -0.282 2.033 0.663; H 0.988 2.136 -0.676"}}, "rates": {"method": "Transition-state theory for this one path, with no tunnelling or recrossing, for a free precursor molecule in 100 Pa of the co-reactant. It's capped where the step or its reverse would outrun the collisions of hard spheres 5 Å across. Where the two bind by over about 90 kJ/mol, most of the precursor can be held as their complex, and reacts more slowly than this. It's the forward rate alone, in the high-pressure limit, so a small molecule at a reactor's pressure can be far slower, and a surface far faster. The rates aren't checked against measurements, and an error of 10 kJ/mol changes one 8-fold at 300 °C. The methods share their entropies, whose error can be tenfold too, and isn't in the spread.", "200 °C": {"log10_of_the_rate_per_s": {"ωB97M-V": -9.5, "PBE0-D3(BJ)": -8.3, "r²SCAN-D4": -6.8, "ωB97M(2)": -9.8, "CCSD(T)": -10.1}, "spread_across_methods_in_powers_of_ten": 3.3, "in_ωB97M-V": {"set_by": "the saddle", "ΔH_kJ_per_mol": 106, "log10_of_the_prefactor_of_exp(−ΔH/RT)_per_s": 2.2}}, "300 °C": {"log10_of_the_rate_per_s": {"ωB97M-V": -7.3, "PBE0-D3(BJ)": -6.4, "r²SCAN-D4": -5.1, "ωB97M(2)": -7.6, "CCSD(T)": -7.8}, "spread_across_methods_in_powers_of_ten": 2.7, "in_ωB97M-V": {"set_by": "the saddle", "ΔH_kJ_per_mol": 106, "log10_of_the_prefactor_of_exp(−ΔH/RT)_per_s": 2.3}}, "400 °C": {"log10_of_the_rate_per_s": {"ωB97M-V": -5.8, "PBE0-D3(BJ)": -5.0, "r²SCAN-D4": -4.0, "ωB97M(2)": -6.1, "CCSD(T)": -6.3}, "spread_across_methods_in_powers_of_ten": 2.3, "in_ωB97M-V": {"set_by": "the saddle", "ΔH_kJ_per_mol": 107, "log10_of_the_prefactor_of_exp(−ΔH/RT)_per_s": 2.4}}}, "species": [{"species": "SeF2", "name": "selenium difluoride", "formula": "F2Se", "spin": "singlet", "starts_relaxed": {"by the learned potential": 8, "by DFT, until clearly higher": 3}, "in_PBE0-D3(BJ)": {"bonds_to_the_centre": [{"ligand": "F", "count": 2, "distances_Å": {"Se–F": 1.73}, "bond_order": 0.78, "relaxed_force_constant_N_per_m": 444, "ligand's_intrinsic_charge_e": -0.46}], "angles_degrees": {"F–Se–F": [97]}, "centre's_charge_e": {"intrinsic": 0.93, "Bader": 1.21}, "dipole_moment_D": 1.94, "highest_filled_level_eV": -7.19, "orbital_gap_eV": 4.81, "zero_point_energy_kJ_per_mol": 10.0, "entropy_at_298_K_J_per_mol_K": 271, "strongest_harmonic_infrared_bands_[cm⁻¹,km/mol]": [[265, 4], [688, 103], [719, 56]], "atoms_Å": "Se 0.000 0.000 0.000; F -1.313 -0.643 -0.924; F -0.797 1.451 0.500"}}, {"species": "H2O", "name": "water", "formula": "H2O", "smiles": "O", "spin": "singlet"}, {"species": "SeF(OH)", "name": "fluoro(hydroxo)selenium", "formula": "HFOSe", "spin": "singlet", "starts_relaxed": {"by the learned potential": 24, "by DFT, until clearly higher": 3}, "in_PBE0-D3(BJ)": {"bonds_to_the_centre": [{"ligand": "F", "count": 1, "distances_Å": {"Se–F": 1.752}, "bond_order": 0.72, "relaxed_force_constant_N_per_m": 397, "ligand's_intrinsic_charge_e": -0.49}, {"ligand": "OH", "count": 1, "distances_Å": {"Se–O": 1.76}, "bond_order": 0.97, "relaxed_force_constant_N_per_m": 410, "ligand's_intrinsic_charge_e": -0.3}], "angles_degrees": {"F–Se–O": [99]}, "centre's_charge_e": {"intrinsic": 0.79, "Bader": 1.09}, "dipole_moment_D": 2.09, "highest_filled_level_eV": -6.86, "orbital_gap_eV": 5.18, "zero_point_energy_kJ_per_mol": 42.7, "entropy_at_298_K_J_per_mol_K": 286, "strongest_harmonic_infrared_bands_[cm⁻¹,km/mol]": [[511, 89], [662, 120], [726, 55], [1128, 52], [3838, 104]], "atoms_Å": "Se 0.000 0.000 0.000; F 1.090 -1.183 0.695; O -1.192 -1.095 -0.691; H -0.889 -1.362 -1.564"}}, {"species": "HF", "name": "hydrogen fluoride", "formula": "HF", "smiles": "F", "spin": "singlet"}], "run_times": ["search over shapes, conformers and spins, with the learned potential OrbMol-v2, 4 runs (2 to 4 atoms): 10 to 20 s each on 4 vCPUs (AMD EPYC, Intel Xeon).", "PBE0-D3(BJ) relaxations and vibrations, in the DFT code, 4 runs (2 to 4 atoms): 4 to 64 s each on 4 vCPUs (AMD EPYC).", "single points in four functionals, with PBE0's charges and bond orders, in the DFT code, 5 runs (2 to 6 atoms): 9 to 107 s each on 4 vCPUs (AMD EPYC).", "CCSD(T) in a triple-zeta basis, and MP2 in a quadruple-zeta one, in the DFT code, 4 runs (2 to 4 atoms): 3 to 17 s each on 4 vCPUs (AMD EPYC).", "search for the saddle point, with the learned potential OrbMol-v2 (6 atoms): 68 s on 4 vCPUs (AMD EPYC).", "PBE0-D3(BJ) saddle search and vibrations, in the DFT code (6 atoms): 174 s on 4 vCPUs (AMD EPYC).", "CCSD(T) in a triple-zeta basis, and MP2 in a quadruple-zeta one, in the DFT code (6 atoms): 41 s on 8 vCPUs (AMD EPYC)."]}